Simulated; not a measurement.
{"formula": "Mg6ZnSn", "space_group": "Amm2", "property": "Mössbauer parameters", "of": {"nucleus": "119Sn"}, "method": {"name": "r²SCAN", "program": "dft", "known_error": "In our tests its isomer shifts missed 27 measured ones by 0.12 mm/s on average, and its splittings were typically a quarter off, and too large for tin(II)."}, "notes": ["The parameters are for atoms at rest. Velocities are for the γ ray of 23.87 keV. The splitting has the sign of eQVzz, for the excited level's tabulated quadrupole moment Q of −132 mb (Stone, IAEA, INDC(NDS)-0833, 2021).", "The isomer shift is against CaSnO₃ or SnO₂, from the density at the nucleus by a straight line that is fitted to the measured shifts of 27 sites. How well it ranks similar crystals hasn't been tested.", "Spin–orbit coupling is left out, which can move the gradients at and beside Sn. In our tests it moved some heavy elements' by next to nothing, and Bi's in Bi₂Se₃ by over half."], "caution": "The crystal's structure or ground state is in some doubt; see the notes after the results.", "structure": {"cell": {"a": 4.97, "b": 6.511, "c": 10.564}, "sites": [["Mg", "2a", 0, 0, 0], ["Mg", "2a", 0, 0, 0.4994], ["Mg", "4d", 0, 0.2376, 0.2465], ["Mg", "4e", 0.5, 0.2495, 0.4219], ["Zn", "2b", 0.5, 0, 0.167], ["Sn", "2b", 0.5, 0, 0.6731]], "relaxed_in": "r²SCAN", "starting_structure": "a calculated one from the Alexandria database"}, "values": {"sites": {"Sn": {"isomer_shift_mm_per_s": 2.25, "quadrupole_splitting_mm_per_s": -0.39, "Vzz_1e21_V_per_m2": 4.6, "asymmetry": 0.42, "Vzz_axis": "along b (towards a neighbouring Zn)"}}}, "ground_state": {"method": "r²SCAN", "program": "dft", "energy_above_hull_meV_per_atom": 106, "magnetic_order": "none"}, "notes_on_the_results": {"notes": ["At Sn, a coarser mesh of k-points changes the quadrupole splitting by 0.04 mm/s.", "By Löwdin's projections, Sn's valence shell holds 1.84 s and 4.15 p electrons, of which the p orbital along the axis of Vzz holds 1.35 electrons, and the two across it 1.40 each on average. These counts move charge from anions to cations, so they compare only between sites with like neighbours, and to about 0.03 electron. In our tests an imbalance of under 0.2 electron followed the gradient poorly. In a few test crystals an s electron was worth about +3.6 mm/s of shift, and a p electron −0.4.", "The remaining notes are on the crystal's structure and ground state.", "Another structure of this formula, one from Alexandria in space group P4/mmm, lies 48 meV per atom below the crystal."]}, "run_times": {"this_property": ["r²SCAN single point with electric field gradients, 2 runs (8 atoms): 26 s (1,100 k-points) and 36 s (2,376 k-points) on 16 vCPUs (Intel Xeon).", "r²SCAN single point (8 atoms, 576 k-points): 32 s on 4 vCPUs (Intel Xeon).", "Together these used 19 vCPU-minutes."]}}